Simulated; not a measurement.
{"formula": "NaLiB4O7", "space_group": "Fdd2", "property": "electric field gradients and quadrupole couplings", "method": {"name": "r²SCAN", "program": "dft", "known_error": "In our tests on 74 crystals, 83 quadrupole couplings of various elements lay typically 10% from the measured ones, and within 25% four times in five, though small ones can be far off."}, "notes": ["The gradients are for atoms at rest. Vzz is the tensor's principal value of largest size. A coupling is the size of eQVzz/h, for the isotope's tabulated quadrupole moment Q (Stone, IAEA, INDC(NDS)-0833, 2021). A site's number counts its element's sites in the structure's order.", "The remaining notes are on the crystal's structure and ground state.", "The gap in r²SCAN is typically 20 to 30% too narrow, by our tests."], "caution": "Some of these results are doubtful; see the notes after them.", "structure": {"cell": {"a": 13.223, "b": 14.228, "c": 10.164}, "sites": [["Na", "16b", 0.098, 0.2397, 0], ["Li", "16b", 0.0021, 0.3688, 0.753], ["B", "16b", 0.0349, 0.4235, 0.4691], ["B", "16b", 0.0445, 0.1204, 0.5681], ["B", "16b", 0.0873, 0.4741, 0.9506], ["B", "16b", 0.1226, 0.2939, 0.3366], ["O", "8a", 0, 0, 0.3668], ["O", "8a", 0, 0, 0.8852], ["O", "16b", 0.0394, 0.095, 0.0755], ["O", "16b", 0.0438, 0.3343, 0.3998], ["O", "16b", 0.0553, 0.3941, 0.0369], ["O", "16b", 0.0716, 0.2012, 0.6288], ["O", "16b", 0.1168, 0.0549, 0.5364], ["O", "16b", 0.1179, 0.2046, 0.2847]], "relaxed_in": "r²SCAN", "starting_structure": "a calculated one from the Materials Project"}, "values": {"sites": {"Na": {"Vzz_1e21_V_per_m2": 1.03, "asymmetry": 0.97, "isotope": "23Na", "quadrupole_coupling_size_MHz": 2.6, "highest_NQR_line_MHz": 1.49}, "Li": {"Vzz_1e21_V_per_m2": 0.054, "asymmetry": 0.8, "isotope": "7Li", "quadrupole_coupling_size_MHz": 0.053, "highest_NQR_line_MHz": 0.029}, "B1": {"Vzz_1e21_V_per_m2": -0.42, "asymmetry": 0.61, "Vzz_axis": "at 19° to its shortest bond (to O)", "isotope": "11B", "quadrupole_coupling_size_MHz": 0.41, "highest_NQR_line_MHz": 0.217}, "B2": {"Vzz_1e21_V_per_m2": 2.53, "asymmetry": 0.19, "Vzz_axis": "at 88° to its shortest bond (to O)", "isotope": "11B", "quadrupole_coupling_size_MHz": 2.48, "highest_NQR_line_MHz": 1.25}, "B3": {"Vzz_1e21_V_per_m2": -0.35, "asymmetry": 0.43, "Vzz_axis": "at 25° to its shortest bond (to O)", "isotope": "11B", "quadrupole_coupling_size_MHz": 0.34, "highest_NQR_line_MHz": 0.175}, "B4": {"Vzz_1e21_V_per_m2": 2.51, "asymmetry": 0.22, "Vzz_axis": "at 90° to its shortest bond (to O)", "isotope": "11B", "quadrupole_coupling_size_MHz": 2.46, "highest_NQR_line_MHz": 1.24}, "O1": {"Vzz_1e21_V_per_m2": 7.88, "asymmetry": 0.99, "isotope": "17O", "quadrupole_coupling_size_MHz": 4.88, "highest_NQR_line_MHz": 1.29}, "O2": {"Vzz_1e21_V_per_m2": -8.8, "asymmetry": 0.89, "isotope": "17O", "quadrupole_coupling_size_MHz": 5.45, "highest_NQR_line_MHz": 1.47}, "O3": {"Vzz_1e21_V_per_m2": 8.13, "asymmetry": 0.57, "isotope": "17O", "quadrupole_coupling_size_MHz": 5.03, "highest_NQR_line_MHz": 1.43}, "O4": {"Vzz_1e21_V_per_m2": 9.7, "asymmetry": 0.11, "isotope": "17O", "quadrupole_coupling_size_MHz": 6.0, "highest_NQR_line_MHz": 1.8}, "O5": {"Vzz_1e21_V_per_m2": 8.29, "asymmetry": 0.19, "isotope": "17O", "quadrupole_coupling_size_MHz": 5.13, "highest_NQR_line_MHz": 1.53}, "O6": {"Vzz_1e21_V_per_m2": 9.62, "asymmetry": 0.27, "isotope": "17O", "quadrupole_coupling_size_MHz": 5.95, "highest_NQR_line_MHz": 1.76}, "O7": {"Vzz_1e21_V_per_m2": 7.31, "asymmetry": 0.21, "isotope": "17O", "quadrupole_coupling_size_MHz": 4.52, "highest_NQR_line_MHz": 1.35}, "O8": {"Vzz_1e21_V_per_m2": 8.06, "asymmetry": 0.29, "isotope": "17O", "quadrupole_coupling_size_MHz": 4.99, "highest_NQR_line_MHz": 1.47}}}, "ground_state": {"method": "r²SCAN", "program": "dft", "energy_above_hull_meV_per_atom": 0, "magnetic_order": "none"}, "notes_on_the_results": {"notes": ["By Löwdin's projections, B1's p orbital along the axis of Vzz holds 0.59 electrons, and the two across it 0.58 each on average; B2's p orbital along the axis of Vzz holds 0.54 electrons, and the two across it 0.63 each on average; B4's p orbital along the axis of Vzz holds 0.53 electrons, and the two across it 0.62 each on average. These counts move charge from anions to cations, so they compare only between sites with like neighbours, and to about 0.03 electron. In our tests an imbalance of under 0.2 electron followed the gradient poorly.", "Where the asymmetry is near 1, Vzz's sign and axis say little."]}, "run_times": {"this_property": ["r²SCAN single point with electric field gradients (52 atoms, 105 k-points): 12 s on 16 vCPUs (AMD EPYC).", "r²SCAN single point (52 atoms, 105 k-points): 22 s on 16 vCPUs (AMD EPYC).", "Together these used 9.1 vCPU-minutes."]}}